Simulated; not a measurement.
{"formula": "NaGeI3", "space_group": "P2_1/m", "property": "electric field gradients and quadrupole couplings", "method": {"name": "r²SCAN+rVV10", "program": "dft", "known_error": "In our tests on 74 crystals, 83 quadrupole couplings of various elements lay typically 10% from the measured ones, and within 25% four times in five, though small ones can be far off."}, "notes": ["The gradients are for atoms at rest. Vzz is the tensor's principal value of largest size. A coupling is the size of eQVzz/h, for the isotope's tabulated quadrupole moment Q (Stone, IAEA, INDC(NDS)-0833, 2021). A site's number counts its element's sites in the structure's order.", "Spin–orbit coupling is left out, which can move the gradients at and beside I. In our tests it moved some heavy elements' by next to nothing, and Bi's in Bi₂Se₃ by over half.", "The remaining notes are on the crystal's structure and ground state.", "The gap of a halide in r²SCAN+rVV10 is typically 25 to 35% too narrow, by our tests.", "With spin–orbit coupling a gap in r²SCAN+rVV10 is usually too narrow, so it needn't be nearer the real one than the gap without."], "structure": {"cell": {"a": 7.656, "b": 4.318, "c": 10.87, "beta": 102.58}, "sites": [["Na", "2e", 0.2259, 0.25, 0.4845], ["Ge", "2e", 0.3458, 0.25, 0.8407], ["I", "2e", -0.0131, 0.25, 0.6897], ["I", "2e", 0.5365, 0.25, 0.3314], ["I", "2e", 0.7427, 0.25, -0.001]], "relaxed_in": "r²SCAN+rVV10", "starting_structure": "a calculated one from the Alexandria database"}, "values": {"sites": {"Na": {"Vzz_1e21_V_per_m2": -0.153, "asymmetry": 0.23, "isotope": "23Na", "quadrupole_coupling_size_MHz": 0.386, "highest_NQR_line_MHz": 0.195}, "Ge": {"Vzz_1e21_V_per_m2": -1.09, "asymmetry": 0.35, "isotope": "73Ge", "quadrupole_coupling_size_MHz": 5.17, "highest_NQR_line_MHz": 0.854}, "I1": {"Vzz_1e21_V_per_m2": 34.9, "asymmetry": 0.17, "Vzz_axis": "towards a neighbouring Ge", "isotope": "127I", "quadrupole_coupling_size_MHz": 580, "highest_NQR_line_MHz": 173}, "I2": {"Vzz_1e21_V_per_m2": -19.9, "asymmetry": 0.23, "Vzz_axis": "at 88° to its shortest bond (to Ge)", "isotope": "127I", "quadrupole_coupling_size_MHz": 332, "highest_NQR_line_MHz": 98.5}, "I3": {"Vzz_1e21_V_per_m2": -14.5, "asymmetry": 0.71, "Vzz_axis": "towards a neighbouring Ge", "isotope": "127I", "quadrupole_coupling_size_MHz": 241, "highest_NQR_line_MHz": 66.8}}}, "ground_state": {"method": "r²SCAN+rVV10", "program": "dft", "energy_above_hull_meV_per_atom": 36, "magnetic_order": "none"}, "notes_on_the_results": {"notes": ["By Löwdin's projections, I1's p orbital along the axis of Vzz holds 1.63 electrons, and the two across it 1.92 each on average; I2's p orbital along the axis of Vzz holds 1.92 electrons, and the two across it 1.75 each on average; I3's p orbital along the axis of Vzz holds 1.77 electrons, and the two across it 1.66 each on average. These counts move charge from anions to cations, so they compare only between sites with like neighbours, and to about 0.03 electron. In our tests such counts followed large changes of a gradient, but not always those of about 10%."]}, "run_times": {"this_property": ["r²SCAN+rVV10 single point with electric field gradients (10 atoms, 120 k-points): 10 s on 16 vCPUs (Intel Xeon).", "r²SCAN+rVV10 single point (10 atoms, 120 k-points): 20 s on 16 vCPUs (Intel Xeon).", "Together these used 8.0 vCPU-minutes."]}}